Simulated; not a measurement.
{"formula": "ScMg4", "space_group": "R-3m", "property": "magnetic moments under pressure", "method": {"name": "r²SCAN, from cells of slightly less and more volume with the shape and atoms relaxed, at 0 K", "program": "dft", "known_error": "In our tests of r²SCAN on three strongly magnetic metals, the net moment's fall with pressure was within 12% of the measured one in two of them, but three times too small in YFe₂, and in 29 crystals whose d ln m/d ln V was 1 or more, another meta-GGA found no magnetic order in half, and typically differed by a factor of two in the rest."}, "notes": ["The remaining notes are on the crystal's structure and ground state.", "r²SCAN can give a metal moments that are too large, or that the real one lacks, and can choose the wrong order."], "caution": "Some of these results are doubtful; see the notes after them.", "structure": {"cell": {"a": 3.193, "c": 39.544}, "sites": [["Sc", "3a", 0, 0, 0], ["Mg", "6c", 0, 0, 0.1997], ["Mg", "6c", 0, 0, 0.4007]], "relaxed_in": "r²SCAN", "starting_structure": "a calculated one from the Alexandria database"}, "values": {"log_moment_slope_with_log_volume": null, "hydrostatic_bulk_modulus_GPa": null}, "ground_state": {"method": "r²SCAN", "program": "dft", "energy_above_hull_meV_per_atom": 58, "magnetic_order": "antiferromagnetic"}, "notes_on_the_results": {"notes": ["Under pressure the cell has a strain that costs next to nothing, so no slope is given.", "In this method a strain lowers the structure's energy, so it is mechanically unstable, and these results are for it with its symmetry kept.", "The remaining notes are on the crystal's structure and ground state.", "Another structure of this formula, one from Alexandria in space group I4/mmm, lies 52 meV per atom below the crystal.", "In its magnetic order, a distortion shifts atoms by up to 0.02 Å, which is averaged out in the structure that is given."]}, "run_times": {"this_property": ["r²SCAN relaxation in a fixed cell, 5 runs (20 atoms, 320 k-points, spin-polarised): from 1.8 min (1 step) to 5.2 min (3 steps) on 16 vCPUs (Intel Xeon), summing to 13 min."]}}